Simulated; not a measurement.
{"formula": "ZrP2Se6", "space_group": "R3", "property": "band gap under pressure", "method": {"name": "r²SCAN+rVV10, from cells of slightly less and more volume with the shape and atoms relaxed, at 0 K", "program": "dft", "known_error": "In our tests of r²SCAN on nine mostly stiff crystals without moments, the gap's dE/d ln V was on average 1.0 eV from the measured one and its dE/dP 7 meV per GPa, though a soft crystal's error per GPa can be many times that."}, "notes": ["Its molecules, chains or layers are only weakly bound to one another, so the modulus, and any slope per GPa, is rough.", "The remaining notes are on the crystal's structure and ground state.", "The gap in r²SCAN+rVV10 is typically 20 to 30% too narrow, by our tests."], "structure": {"cell": {"a": 6.484, "c": 20.136}, "sites": [["Zr", "3a", 0, 0, 0], ["P", "3a", 0, 0, 0.2771], ["P", "3a", 0, 0, 0.387], ["Se", "9b", 0.0028, 0.3598, 0.752], ["Se", "9b", 0.0066, 0.6397, 0.5794]], "relaxed_in": "r²SCAN+rVV10", "starting_structure": "a calculated one from the Alexandria database"}, "values": {"gap_slope_with_pressure_meV_per_GPa": -174, "gap_slope_with_log_volume_eV": 2.78, "least_direct_gap_slope_with_log_volume_eV": 3.23, "hydrostatic_bulk_modulus_GPa": 16.0}, "ground_state": {"method": "r²SCAN+rVV10", "program": "dft", "energy_above_hull_meV_per_atom": 0, "band_gap_eV": 1.76, "magnetic_order": "none"}, "notes_on_the_results": {"notes": ["With 2% less and more volume (steps of 0.02 in ln V), and the shape and atoms relaxed, the pressure changes by +0.34 and −0.30 GPa, which is a bulk modulus of 16.0 GPa. Each 1% of volume changes a by 0.21% and c by 0.59%.", "The r²SCAN+rVV10 gap changes by −56 meV when squeezed and by +55 meV when stretched, so dE/d ln V is 2.78 eV and dE/dP is −173.7 meV per GPa.", "The least direct gap changes by −65 meV when squeezed and by +64 meV when stretched, so its dE/d ln V is 3.23 eV and its dE/dP is −201.9 meV per GPa."]}, "run_times": {"this_property": ["r²SCAN+rVV10 relaxation in a fixed cell, 5 runs (9 atoms, 196 k-points): from 11 s (1 step) to 34 s (5 steps) on 16 vCPUs (AMD EPYC), summing to 1.7 min.", "r²SCAN+rVV10 single point with band energies, 3 runs (9 atoms, 50 k-points): from 19 s to 20 s (both of those: bands at 43 k-points) on 4 vCPUs (AMD EPYC), summing to 58 s.", "Together these used 31 vCPU-minutes."]}}